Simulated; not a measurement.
{"formula": "Ta2Nb3Ru2", "space_group": "C2/m", "property": "optical response and colour of a metal", "method": {"name": "r²SCAN", "program": "dft", "known_error": "In our tests on 21 metals, its reflectance near 633 nm missed the measured one by 4 percentage points in the median, but by 19 to 28 in copper, TiN and AuAl₂, and in an earlier test by 38 in VN."}, "notes": ["The spectrum is that of independent particles, without local fields or spin–orbit coupling. The free electrons' damping isn't calculated, but taken as 0.1 eV. The transitions between bands are smeared by 0.1 eV, and their lifetimes, which would smooth peaks and dips, are left out.", "A reflectance is a flat surface's at normal incidence, and the colour is that of its mirror reflection in daylight. They and ε are means over polarisations. The film is free-standing and has that mean ε, and the sunlight is AM1.5G. The sphere is far smaller than the wavelength, and a value for a range is a mean over photon energy.", "The lowest plasmon is taken as the first energy at which ε₁ rises through zero with an ε₂ under 2, or under 5 if that zero is sharp. The strongest peak of energy loss can lie far higher. Over 8 eV ε₁ often grazes zero, so the plasmon can be many eV wide, and another zero could have counted. Its energy hasn't been tested against measurement."], "values": {"unscreened_plasma_energy_of_free_electrons_eV": 4.72, "least_unscreened_plasma_energy_over_polarisations_eV": 4.4, "polarisation_of_plasmon_and_onset": "in the direction in which the crystal conducts best", "lowest_plasmon_eV": 14.91, "interband_onset_eV": null, "reflectance_percent": {"450 nm": 60, "550 nm": 61, "633 nm": 64, "650 nm": 64}, "permittivity_at_633_nm": {"ε1": -4.6, "ε2": 33}, "interband_ε2": {"0.5 eV": 104, "0.75 eV": 69, "1 eV": 54, "1.25 eV": 44, "1.5 eV": 40, "2 eV": 31, "3 eV": 21, "5 eV": 16}, "plasmonic_quality_−ε1/ε2_at_633_nm": 0.14, "colour_CIELAB": {"L*": 82, "a*": 1, "b*": 1, "C*": 2}, "sunlight_absorbed_by_an_opaque_piece_percent": 35, "daylight_through_a_10_nm_film_percent": 14, "width_of_hyperbolic_range_eV": 0.0, "absorption_of_a_small_sphere_in_water_um2_per_um3": {"400 to 700 nm": 10, "700 to 1350 nm": 3.3}, "mean_interband_ε2_from_800_to_2500_nm": 58}, "structure": {"cell": {"a": 10.247, "b": 3.189, "c": 7.211, "beta": 98.84}, "sites": [["Ta", "4i", 0.1375, 0, 0.4296], ["Nb", "2a", 0, 0, 0], ["Nb", "4i", 0.2846, 0, 0.8557], ["Ru", "4i", 0.4289, 0, 0.2905]], "relaxed_in": "r²SCAN", "starting_structure": "a calculated one from the Alexandria database"}, "ground_state": {"method": "r²SCAN", "program": "dft", "energy_above_hull_meV_per_atom": 25, "magnetic_order": "none"}, "notes_on_the_results": {"notes": ["The free electrons' plasma energy is 4.72 eV (4.9 along b, 4.8 at 22° from a and 4.4 at 13° from c). The plasmon is given for light polarised in the direction in which the crystal conducts best. That polarisation's ε₁ first rises through zero at 4.34 eV, but with an ε₂ of 15 that is too damped to count as a plasmon. The lowest zero that is sharp, or has little loss, is the plasmon at 14.91 eV.", "For light polarised in the direction in which the crystal conducts best, the ε₂ of the transitions between bands is already over 1 at 0.3 eV, the lowest energy that is looked at, so no onset is given. A clear window, in which it stays under 1 just above the plasmon, is looked for only where the plasmon lies under 5 eV.", "At 633 nm, depending on the polarisation, the reflectance runs from 61 to 67%, a contrast of 6 points.", "The absorption of a small sphere of it in water has no strong, clear peak between 0.5 and 5 eV, but rises to 34 μm² per μm³ by 5 eV. The sphere's plasmon needs ε₁ near −3.5 and a small ε₂.", "From 1.08 eV to 2.58 eV, ε₁ is negative for one polarisation and positive for another. But to count as hyperbolic it has to be larger in size than ε₂ in both, and no such range is 0.05 eV wide. Within that stretch it comes nearest at 2.32 eV, where ε is −7.6 + 27i along b and 3.0 + 28i at 28° from c."]}, "run_times": {"this_property": ["r²SCAN single point with independent-particle optics (7 atoms, 540 k-points, 270-point k-mesh for the optics, 121 bands, k·p interpolation between the k-points): 85 s on 4 vCPUs (AMD EPYC)."]}}